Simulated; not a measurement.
{"step": "Ir(cyclo[C(CH2)CHCHCHCH])* → Ir* + cyclo[C(CH2)CHCHCHCH]*", "face": "Ir(211)", "about": "Part of a network of reactions for the thermal atomic layer deposition of Ir on itself. The slab was cut from the crystal at rev-vdW-DF2's lattice (a = 3.859 Å), and is 8.5 Å thick, with its lowest 50% of atoms held. It has (111) terraces three atoms wide, between (100) steps. In rev-vdW-DF2's tests of this slab with Cl, CO and an adatom, a finer k-mesh than the energies' moved an energy of adsorption by up to 0.008 eV (0.4%), a wider cell (where the site was the same) by 0.009 eV (0.5%), and more held layers by 0.02 eV (1.2%), where the percentages are of those energies' mean size.", "method": "Plane-wave PAW DFT in our DFT code. rev-vdW-DF2 made the structures and vibrations, from starts that learned potentials proposed, and r²SCAN+rVV10, optB88-vdW and RPBE are single points on those structures. optB88-vdW is close kin to rev-vdW-DF2, so their agreement shows little, and RPBE has no dispersion, so it binds large fragments too weakly. A star marks what is adsorbed. Each fragment is alone in its cell on a clean face, where a film that grows is crowded and rough. Energies are electronic, with no zero-point energy unless they say so. The slab is Ir72, with its lowest 36 atoms held, in a cell of 1.09 nm² by 25 Å, with a dipole correction. Its k-mesh is 2×2 shifted for structures and 3×3 shifted for energies, which are extrapolated from a Gaussian smearing of 0.2 eV. Each energy had a search for lower electronic states. rev-vdW-DF2's also tested for a magnet, and the other methods have spin only where it found one. Wavenumbers are with the slab held still, so by the reduced mass the stretch of a bond to one of its atoms is too low, by up to about half where that atom is much the lighter. Reactants and products are each at their lowest found, and apart, from runs that aren't among those timed here. Atoms count as bonded within 1.22 times the sum of their covalent radii plus 0.1 Å, and hollows of different stacking aren't told apart.", "search": "The learned potential PET-MAD began 32 scans, and refined the lowest, which it also tried at 24 other places. Another learned potential climbed from 32 copies of the lowest tops. DFT tried 3 of the lowest paths, and a lower one may exist. Moves between sites and conformers are taken to be faster than the step. One calculator jumped between all these structures, which is the likely cause of any warning on its trajectory's energy.", "known_errors": ["Against 15 barriers of small molecules on Ru, Rh, Ir and NiAl, derived from measurements (three are those of functionals that match molecular beams, one of them RPBE), the mean absolute error was 0.41 eV (46% of the mean size) in rev-vdW-DF2, 0.50 (55%) in r²SCAN+rVV10, 0.35 (39%) in optB88-vdW and 0.16 (18%) in RPBE. On average rev-vdW-DF2 put the 7 from the gas 0.56 eV (77%) too low, the 5 splittings on the surface 0.29 eV (31%) too low and the 3 recombinations 0.28 eV (22%) too high. In rev-vdW-DF2, 29 differences between them of over 0.2 eV (0.87 on average) were 58% off, and 86% had the right sign. So rev-vdW-DF2 missed our pass mark (0.2 eV and 25%, with differences under 50% off and 85% right in sign). RPBE met it. Trends between faces are barely tested. No measured case had a halogen, a precursor or a large ligand, or was on Mo or a silicide.", "In all 26 whole reactions that were checked against tabulated enthalpies (of metal halides, carbonyls and RuO₄), all four methods put the way from the gaseous precursor to the film too far uphill, by a mean 1.6 to 1.9 eV a molecule (47% to 57% of the mean size). Their spread doesn't show this error, and how it's shared among the steps is unknown.", "A random 162 steps were searched again on PET-MAD alone, about three times as hard and from another seed. In rev-vdW-DF2 its top was over 0.1 eV lower (about 14% of a typical barrier) in 24, and that much higher in 11. Only 10 of the lower ones were converged saddles that lead to the products, and those were at most 0.5 eV lower.", "As a test of the program alone, VASP made r²SCAN+rVV10 single points on the same structures for 1099 steps of smaller fragments without spin. Its barriers differed from our DFT code's by a mean 0.004 eV (0.6% of their mean size), and by at most 0.03."], "outcome": "The top is a saddle that was converged on DFT's forces, with a negative curvature along its mode. DFT relaxations from its two sides gave the structures before and after it. Those could stop at 0.05 eV/Å, so either may be a shelf and no true minimum.", "top_above_the_reactants_eV": {"rev-vdW-DF2": 1.07, "r²SCAN+rVV10": 1.15, "optB88-vdW": 1.08, "RPBE": 1.22, "range": "0.15 eV, 13% of their mean size (0.08 eV without RPBE)"}, "reaction_energy_eV": {"rev-vdW-DF2": 0.44, "r²SCAN+rVV10": 0.45, "optB88-vdW": 0.39, "RPBE": 0.45, "range": "0.06 eV, 14% of their mean size (0.06 eV without RPBE)", "signs": "agree"}, "rates": {"about": "By transition-state theory, at kT/h over the highest in free energy of the top and the two sides, with no tunnelling, diffusion or count of equivalent paths. Where two fragments meet, a constant is per site, and is to be multiplied by both coverages. The adsorbate's atoms vibrate harmonically on a rigid slab, with imaginary modes and those under 50 cm⁻¹ raised to that, which understates the entropy of what is loosely bound.", "°C": [200, 300, 400], "forward": {"rev-vdW-DF2_zero_point_change_to_the_top_eV": -0.08, "rev-vdW-DF2_prefactor_over_the_top_at_300_°C_per_s": "9.6e+12", "log10_rate_constant_per_s": {"rev-vdW-DF2": [2.3, 4.2, 5.6], "r²SCAN+rVV10": [1.6, 3.6, 5.0], "optB88-vdW": [2.2, 4.1, 5.5], "RPBE": [0.8, 3.0, 4.5], "range": [1.5, 1.2, 1.1], "range_without_RPBE": [0.7, 0.6, 0.6]}}, "backward": {"rev-vdW-DF2_zero_point_change_to_the_top_eV": -0.1, "rev-vdW-DF2_prefactor_over_the_top_at_300_°C_per_s": "4.0e+12", "log10_rate_constant_per_s": {"rev-vdW-DF2": [6.9, 7.9, 8.7], "r²SCAN+rVV10": [6.3, 7.4, 8.2], "optB88-vdW": [6.3, 7.4, 8.2], "RPBE": [5.5, 6.8, 7.7], "range": [1.4, 1.1, 1.0], "range_without_RPBE": [0.6, 0.5, 0.5]}}}, "in_rev-vdW-DF2": {"apart": {"Ir(cyclo[C(CH2)CHCHCHCH])*": "Ir to 5 Ir; C to 1 Ir (×5)", "Ir*": "Ir to 5 Ir", "cyclo[C(CH2)CHCHCHCH]*": "C to 1 Ir (×5)"}, "along_the_path": {"before": {"eV_against_the_top_on_the_structures_mesh": -0.7, "parting_Ir1–C2_Å": 2.1, "bonded": "Ir to 5 Ir; C to 1 Ir (×4)"}, "top": {"eV_against_the_top_on_the_structures_mesh": 0.0, "parting_Ir1–C2_Å": 2.22, "bonded": "Ir to 5 Ir; C to 1 Ir (×5)"}, "after": {"eV_against_the_top_on_the_structures_mesh": -0.57, "parting_Ir1–C2_Å": 3.4, "bonded": "Ir to 5 Ir; C to 1 Ir (×5)"}}, "at_the_top": {"bonds_to_the_slab_Å": {"Ir1–Ir(s)": [2.55, 2.62, 2.67, 2.68, 2.8], "C5–Ir(s)": [2.35], "C6–Ir(s)": [2.12], "C8–Ir(s)": [2.24], "C10–Ir(s)": [2.18], "C12–Ir(s)": [2.23]}, "own_bonds_Å": {"Ir1–C2": 2.22, "Ir1–H3": 1.93, "C2–H3": 1.18, "C2–C5": 1.44, "C5–C6": 1.49, "C6–C8": 1.44, "C8–C10": 1.47, "C5–C12": 1.5, "C10–C12": 1.45}, "bader_charge_e": -0.18, "bader_charges_e": {"Ir1": 0.01, "C2": -0.15, "C5": -0.07, "C6": -0.1, "C8": -0.08, "C10": -0.08, "C12": -0.09}, "work_function_eV": {"clean": 5.53, "with_it": 4.57}, "d_band_centre_of_the_bonded_atoms_when_clean_eV": -2.08, "largest_move_of_a_slab_atom_Å": 0.11, "wavenumbers_cm-1": "25i 94 102 128 148 153 228 316 352 390 447 520 582 615 664 748 772 794 809 869 877 922 954 971 994 1033 1145 1202 1220 1286 1300 1345 1364 2175 3032 3077 3090 3103 3117", "structure_Å": "Ir1 0.00 0.00 0.79; C2 -0.80 1.90 1.61; H3 -0.33 1.10 2.34; H4 -1.89 1.89 1.63; C5 -0.16 3.20 1.67; C6 1.29 3.38 1.94; H7 1.90 2.56 2.32; C8 1.55 4.78 2.16; H9 2.45 5.17 2.62; C10 0.27 5.50 2.17; H11 0.12 6.42 2.74; C12 -0.78 4.55 1.87; H13 -1.82 4.66 2.16; Ir(s) 1.24 -1.00 -1.29; Ir(s) -0.93 0.76 -1.46; Ir(s) 1.59 1.55 -0.71; Ir(s) -2.35 -1.01 0.02; Ir(s) -0.27 -2.69 0.05; Ir(s) -0.56 3.25 -0.64; Ir(s) 1.93 4.12 0.05; Ir(s) -0.30 5.81 0.09"}}, "doubts": ["Some of these results are doubtful; see the notes after them."], "notes_on_the_results": {"doubts": ["Ir(cyclo[C(CH2)CHCHCHCH])* has a ring that lies on the slab, and holds its Ir by only one carbon, so it's well on the way to splitting."]}, "run_times": ["a search for a fragment's poses with the learned potential PET-MAD (85 atoms): 650 s on 16 vCPUs (AMD EPYC).", "a search for a step's saddles with the learned potential PET-MAD (85 atoms): 1,191 s on 16 vCPUs (Intel Xeon).", "rev-vdW-DF2 search for a saddle and its ends in our DFT code, with the learned potential PET-MAD choosing the steps, 2 runs (85 atoms): 893 to 1,144 s each on 16 vCPUs (AMD EPYC, Intel Xeon).", "rev-vdW-DF2 relaxation of a slab in our DFT code (72 atoms): 37 s on 16 vCPUs (AMD EPYC).", "rev-vdW-DF2 single point on a slab in our DFT code, with a search for lower electronic states, 3 runs (72 to 85 atoms): 23 to 1,084 s each on 16 vCPUs (AMD EPYC, Intel Xeon).", "r²SCAN+rVV10 single point on a slab in our DFT code, with a search for lower electronic states, 2 runs (72 to 85 atoms): 120 to 201 s each on 16 vCPUs (AMD EPYC).", "optB88-vdW single point on a slab in our DFT code, with a search for lower electronic states, 2 runs (72 to 85 atoms): 48 to 66 s each on 16 vCPUs (AMD EPYC).", "RPBE single point on a slab in our DFT code, with a search for lower electronic states, 2 runs (72 to 85 atoms): 37 to 78 s each on 16 vCPUs (AMD EPYC, Intel Xeon).", "searches for saddles and their ends with a learned potential, and not DFT (85 atoms): 47 s on one shared H100.", "rev-vdW-DF2 force constants of an adsorbate by finite differences in our DFT code, 3 runs (85 atoms): 576 to 714 s each on 16 vCPUs (AMD EPYC, Intel Xeon)."]}